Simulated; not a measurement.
{"formula": "AlVO4", "space_group": "P-1", "property": "doping limits", "method": {"name": "r²SCAN supercells of the charged native defects, at one k-point, corrected for their size, and set against HSE06's band edges", "program": "VASP 6.6.1, with our DFT code for the band edges and the permittivity, and pydefect 0.10.1 for the correction", "known_error": "Where two crystals' limits differed by 0.75 eV or more, the one with the lower value had reached the higher measured carrier density in 26 of 26 p-type pairs, mostly against three oxides, and 36 of 47 n-type ones, and in wide gaps the limits can be too hopeful by 0.7 eV or more."}, "notes": ["The limits are from vacancies of Al, V and O; the vacancy of a whole VO₄ ion; interstitial Al, V and O; the antisites O on Al, O on V, Al on O, V on O, V on Al and Al on V. Of the sites of O, only three were calculated. Net charges are in brackets, with any spin. With its electrons paired, each is taken at its usual charges, or, if it has none, at growing charges of both signs, up to one that is too great for it, and beyond 4 only as far as its ions' full charges lead. Unpaired electrons are tried where one of those states has a level for them. A listed state needn't be the defect's stable one anywhere in the gap, and at a high charge may include carriers that the host traps beside it. No molecular ion was calculated as an interstitial. The supercell has 108 atoms, and its images lie 10.7 Å apart. There, at one mean-value k-point, away from Γ, VASP relaxed 188 defect structures with PBEsol, and then, with r²SCAN, each defect's best at each charge that it held. A relaxation stops, often at its first step in the second functional, once it is predicted to gain under 4 meV more in the first or 8 meV in the second, and that gain is counted. One that runs out of steps may have up to 50 meV left. The size correction (after Kumagai and Oba) uses a static permittivity of 7.8 to 9.4 by axis.", "A limit is the Fermi level at which the first of these native defects costs nothing, and says nothing of whether a dopant dissolves or is shallow.", "Aligned by the mean electrostatic potential, HSE06's valence-band top lies 0.73 eV below r²SCAN's, and its conduction-band bottom 0.53 eV above r²SCAN's, whose gap is 3.45 eV with the supercell's settings. HSE06 can make a gap this wide too narrow, and both limits too hopeful. In our tests the limits were up to 0.7 eV too hopeful in main-group oxides and nitrides, and the gaps fell shortest in salts, while those of titanates and a tantalate were about right. The chemical potentials are bounded by the crystal's competing phases, calculated in our DFT code with r²SCAN at 0 K, and by O₂ at 1000 K and 1 bar, with free energies from CODATA and the NIST-JANAF tables. Any lower form of its own formula is ignored.", "The remaining notes are on the crystal's structure and ground state.", "In our tests on thirteen oxides of pentavalent V, the gap in r²SCAN was from 13% narrower than the measured one to 30% wider, and more often wider."], "caution": "Some of these results are doubtful; see the notes after them.", "values": {"host_band_gap_eV": 4.72, "p_type_limit_above_valence_band_eV": null, "n_type_limit_below_conduction_band_eV": 0.42, "growth_for_these_limits": "the best for each doping", "are_only_lower_bounds": true}, "structure": {"cell": {"a": 6.523, "b": 7.744, "c": 9.12, "alpha": 96.21, "beta": 107.21, "gamma": 101.43}, "sites": [["Al", "2i", 0.0372, 0.1926, 0.4924], ["Al", "2i", 0.2509, 0.8003, 0.0918], ["Al", "2i", 0.4609, 0.383, 0.7101], ["V", "2i", 0.0029, 0.4963, 0.7552], ["V", "2i", 0.196, 0.1002, 0.8438], ["V", "2i", 0.4831, 0.1997, 0.3751], ["O", "2i", 0.0426, 0.2007, 0.9255], ["O", "2i", 0.0492, 0.0233, 0.6427], ["O", "2i", 0.0492, 0.349, 0.3522], ["O", "2i", 0.1553, 0.3684, 0.6741], ["O", "2i", 0.1594, 0.5976, 0.9319], ["O", "2i", 0.2486, 0.6353, 0.2365], ["O", "2i", 0.2529, 0.7972, 0.5326], ["O", "2i", 0.2577, 0.935, 0.9342], ["O", "2i", 0.3546, 0.2267, 0.5239], ["O", "2i", 0.3582, 0.0093, 0.246], ["O", "2i", 0.4562, 0.2427, 0.8612], ["O", "2i", 0.4778, 0.3818, 0.2852]], "relaxed_in": "r²SCAN", "starting_structure": "a calculated one from the Materials Project"}, "ground_state": {"method": "r²SCAN", "program": "our DFT code", "energy_above_hull_meV_per_atom": 0, "magnetic_order": "none"}, "notes_on_the_results": {"notes": ["p-type limit: not settled, since a calculation gave no energy for interstitial V (5+), which might pin first. The structures that did settle put it at 1.43 eV or more, counted from the valence-band top into the gap. With the Fermi level at that value, V on Al (2+) costs nothing. This is with chemical potentials, counted from the elements at 0 K, of −6.62 eV for Al, −6.13 eV for V and −1.10 eV for O, in equilibrium with O₂ gas at 1000 K and 1 bar and solid Al₂O₃ from the Materials Project.", "In that growth, with the Fermi level at the valence-band top, the formation energies, in the order in which the donors would pin it, are −2.87 eV for V on Al (2+), −1.35 eV for V on Al (+, spin 1/2), −3.51 eV for interstitial Al (3+), −3.12 eV for the VO₄ vacancy (3+), −1.43 eV for interstitial Al (2+, spin 1/2), −3.35 eV for Al on O (5+), −2.16 eV for Al on O (4+, spin 1/2), −2.85 eV for V on O (6+, spin 1/2), −0.80 eV for the O vacancy (2+), −2.79 eV for V on O (7+), −1.85 eV for V on O (5+, spin 1), −0.44 eV for Al on O (3+, spin 1), −0.56 eV for V on O (4+, spin 3/2), 2.33 eV for V on O (3+, spin 1), 2.00 eV for Al on O (2+, spin 3/2), 1.30 eV for the O vacancy (+, spin 1/2), 5.83 eV for O on V (3+), 4.21 eV for V on O (2+, spin 1/2), 5.21 eV for O on V (2+, spin 1/2), 6.18 eV for O on Al (+), 6.47 eV for Al on O (+, spin 1), 6.89 eV for V on O (+, spin 2) and 7.31 eV for O on V (+, spin 1). Where a defect costs more at a greater charge, by these energies it never takes that charge with the Fermi level in the gap. V on Al (2+) has 6 O at 1.77 to 1.98 Å, where Al had 6 O at 1.87 to 1.93 Å.", "n-type limit: 0.42 eV, counted from the conduction-band bottom into the gap. With the Fermi level there, the Al vacancy (3−) costs nothing. This is in the growth that favours n-type doping most, with chemical potentials, counted from the elements at 0 K, of −5.30 eV for Al, −3.92 eV for V and −1.98 eV for O, in equilibrium with solid Al₂O₃ from the Materials Project, solid V₉O₁₇ and solid V₈O₁₅ from the Materials Project.", "In that growth, with the Fermi level at the conduction-band bottom, the formation energies, in the order in which the acceptors would pin it, are −1.27 eV for the Al vacancy (3−), −0.76 eV for interstitial O (2−), −0.75 eV for Al on V (2−), 1.85 eV for O on Al (5−), 1.21 eV for the Al vacancy (2−, spin 1/2), 2.76 eV for O on Al (4−, spin 1/2), 2.45 eV for O on Al (3−), 5.40 eV for the V vacancy (5−), 1.26 eV for interstitial O (−, spin 1/2), 2.78 eV for O on Al (2−, spin 1/2), 5.61 eV for the V vacancy (4−, spin 1/2), 1.41 eV for Al on V (−, spin 1/2), 6.75 eV for O on V (3−), 7.44 eV for O on V (2−, spin 1/2), 5.77 eV for O on Al (−), 7.21 eV for V on O (−, spin 2), 9.50 eV for O on V (−) and 10.35 eV for Al on O (−). Where a defect costs more at a greater charge, by these energies it never takes that charge with the Fermi level in the gap. Around the Al vacancy (3−), its 5 nearest O (at first 1.78 to 1.90 Å away) move about 0.2 Å outwards.", "O on Al (3+) and O on Al (2+) are left out, since each doesn't hold that charge here, and takes electrons from the valence band or from distant atoms. O on V (5−), O on V (4−), Al on O (3−), Al on O (2−), V on O (3−) and V on O (2−) are left out, since each doesn't hold that charge here, and gives electrons to the conduction band or to distant atoms. Whether a defect holds a charge was tested only in PBEsol or r²SCAN, so a state that is left out might be held with the Fermi level between r²SCAN's band edge and HSE06's. The n-type limit lies beyond r²SCAN's own band edge, so such a state could pin the Fermi level sooner. One of the runs for O on Al (5−) gave no usable energy, so a cheaper form may have been missed. A hole or an electron in a wide orbital that is made of a band's own states is taken to move with that band's edge from r²SCAN to HSE06. The formation energies above include that change, which is 2.13 eV for Al on O (−) and 0.53 eV for V on O (−, spin 2).", "A self-trapped electron in the perfect crystal, which isn't counted here, costs nothing with the Fermi level 0.90 eV below the conduction-band bottom, so by this method it pins the Fermi level there first.", "A separate study of V on Al found a state at a charge of −1 that isn't counted here. In the same growth it would put the n-type limit at 0.87 eV, so the one that is given may be too hopeful."]}, "run_times": {"this_property": ["Our DFT code, r²SCAN single point (36 atoms, 24 k-points): 8 s on 16 vCPUs (AMD EPYC).", "Our DFT code, HSE06 single point with band energies (36 atoms, 12 k-points, bands at 4 k-points): 3.2 min on 16 vCPUs (AMD EPYC).", "Our DFT code, r²SCAN single point with band energies (36 atoms, 60 k-points, bands at 4 k-points): 13 s on 16 vCPUs (AMD EPYC).", "Our DFT code, r²SCAN DFPT Γ-point phonons, permittivity and Born charges with their ground state (36 atoms, 24 k-points, further k-points of its own for the field's response): 1.7 min on 16 vCPUs (AMD EPYC).", "pydefect, finite-size charge corrections, 241 runs: 2 to 3 s each on 4 vCPUs, summing to 8.8 min.", "Its runs, timed or not, include those on the perfect crystal, and any on an element, but not those behind its hull of competing phases."]}}